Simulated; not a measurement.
{"step": "WO2Cl2* → WOCl2* + O*", "covered_by": "Cl*, 10 in the cell, or 8.0 a nm²", "face": "tetragonal WSi₂(112)", "about": "Part of a network of reactions for the thermal atomic layer deposition of WSi2 on itself. The slab was cut from the crystal at rev-vdW-DF2's lattice (a = 3.226, c = 7.858 Å), and is 8.4 Å thick, with its lowest 57% of atoms held and Si outermost. In rev-vdW-DF2 it had the lowest surface energy of 19 endings of 9 low-index faces that aren't polar, each in its smallest cell, at chemical potentials midway between those of the film's equilibria with its two neighbouring solids. In rev-vdW-DF2's tests of this slab with Cl, CO and an adatom, a finer k-mesh than the energies' moved an energy of adsorption by up to 0.005 eV (0.3%), a wider cell (where the site was the same) by 0.04 eV (2.4%), and more held layers by 0.09 eV (5.5%), where the percentages are of those energies' mean size. Its outer atoms shift off their symmetric places, in patterns that lie within 0.02 eV a cell of one another. The film is taken to be this form of the crystal, though it may grow in another, or be amorphous.", "method": "Plane-wave PAW DFT in our DFT code. rev-vdW-DF2 made the structures and vibrations, from starts that learned potentials proposed, and r²SCAN+rVV10, optB88-vdW and RPBE are single points on those structures. optB88-vdW is close kin to rev-vdW-DF2, so their agreement shows little. RPBE has no dispersion, so it binds large fragments too weakly, to the slab and to each other. A star marks what is adsorbed. Energies are electronic, with no zero-point energy unless they say so. PET-MAD ran with D3 dispersion. The slab is W24Si60, with its lowest 48 atoms held, in a cell of 1.24 nm² by 25 Å, with a dipole correction. Its k-mesh is 2×2 shifted for structures and 3×3 for energies, which are extrapolated from a Gaussian smearing of 0.2 eV. Each energy had a search for lower electronic states. rev-vdW-DF2's also tested for a magnet, and the other methods have spin only where it found one. In a bond or a structure the slab's atoms are marked (s) and the layer's (l), and z is from the slab's highest atom under the layer alone. Atoms count as bonded within 1.22 times the sum of their covalent radii plus 0.1 Å, and hollows of different stacking aren't told apart. Wavenumbers are with the slab held still, so by the reduced mass the stretch of a bond to one of its atoms is too low, by up to about half where that atom is much the lighter. The layer is held still too, so the stretch of a heavy atom's bond to one of its light atoms can be several times too low. The layer's copies are spectators, and whatever the equation names is added to them. Every structure has that same count, which stay whole on the slab but are arranged anew, and its energy is taken against the layer alone, as its own search arranged it, which needn't be the lowest way. What is added can squeeze the spectators into the rest of a small cell, which can cost more than on a wide face at this coverage. Only a metal atom that is added, bare or in a complex, may bond to spectators, and not if one of its ligands is their like. Any other bond to one counts as another species, and so as another step. Whether such a layer would form, or last at a process's temperature, isn't tested here. Each reactant and product is at its lowest found, in a cell of its own with the whole layer. But WO2Cl2* was sought by landing the free molecule, so a lower form may lie behind a barrier. A path may pass through such a form, and the values still count from the given one.", "the_layer_alone_in_rev-vdW-DF2": {"copies_by_their_bonds": {"Cl to 1 Si": 9, "Cl to 1 Si and 1 W": 1}, "it_rebuilds_the_face": "It moves atoms of the slab by up to about 1.8 Å."}, "search": "The learned potential PET-MAD began 18 scans and 40 guesses with the bonds half made, tried tops in 64 further arrangements of the spectators, and refined the lowest. DFT tried 2 of its lowest paths, and a lower one may exist. Moves between sites, of the spectators too, are taken to be faster than the step.", "known_errors": ["Against 15 barriers of small molecules on Ru, Rh, Ir and NiAl, derived from measurements (three are those of functionals that match molecular beams, one of them RPBE), the mean absolute error was 0.41 eV (46% of the mean size) in rev-vdW-DF2, 0.50 (55%) in r²SCAN+rVV10, 0.35 (39%) in optB88-vdW and 0.16 (18%) in RPBE. On average rev-vdW-DF2 put the 7 from the gas 0.56 eV (77%) too low, the 5 splittings on the surface 0.29 eV (31%) too low and the 3 recombinations 0.28 eV (22%) too high. In rev-vdW-DF2, 29 differences between them of over 0.2 eV (0.87 on average) were 58% off, and 86% had the right sign. So rev-vdW-DF2 missed our pass mark (0.2 eV and 25%, with differences under 50% off and 85% right in sign). RPBE met it. Trends between faces are barely tested. No measured case had a halogen, a precursor or a large ligand, or was on Mo or a silicide.", "In all 26 whole reactions that were checked against tabulated enthalpies (of metal halides, carbonyls and RuO₄), all four methods put the way from the gaseous precursor to the film too far uphill, by a mean 1.6 to 1.9 eV a molecule (47% to 57% of the mean size). Their spread doesn't show this error, and how it's shared among the steps is unknown.", "That check is of clean faces. Among spectators only two values were checked, water's binding among O on Ru and CO's barrier to burning among O on Rh (with 0.44 of a layer, against the measured 0.5), and the mean absolute error was 0.18 eV (20% of the mean size) in rev-vdW-DF2, 0.33 (37%) in r²SCAN+rVV10, 0.18 (21%) in optB88-vdW and 0.27 (30%) in RPBE. These are too few for a pass.", "A lower arrangement may exist. A fragment that is no step's reactant has seldom had such a start.", "Of 161 random states and tops on covered faces, a search twice as long from another seed found one lower by over 0.1 eV for 29 (18%), by 1.12 eV at most, and only a higher one for 25. It found one for 1 of the 2 that had none.", "In 14 random cases with no spin in the narrower cells, VASP's r²SCAN+rVV10 gave the saddles' heights over their two ends within 0.008 eV of this program's on average (1.0% of their mean size), and 0.04 eV at worst."], "outcome": "The top is a saddle that was converged on DFT's forces, with a negative curvature along its mode. DFT relaxations from its two sides gave the structures before and after it. Those could stop at 0.05 eV/Å, so either may be a shelf and no true minimum.", "top_above_the_reactants_eV": {"covered": {"rev-vdW-DF2": 0.86, "r²SCAN+rVV10": 0.84, "optB88-vdW": 0.76, "RPBE": 0.68, "range": "0.18 eV, 23% of their mean size (0.10 eV without RPBE)"}, "clean": {"rev-vdW-DF2": 1.09, "r²SCAN+rVV10": 1.17, "optB88-vdW": 1.03, "RPBE": 1.17}}, "top_above_the_free_molecule_eV": {"covered": {"r²SCAN+rVV10": -0.33, "optB88-vdW": 0.17, "RPBE": 2.86, "signs": "differ"}, "clean": {"rev-vdW-DF2": -1.85, "r²SCAN+rVV10": -2.16, "optB88-vdW": -1.95, "RPBE": -0.28}}, "rise_of_the_top_from_the_clean_face_eV": {"r²SCAN+rVV10": 1.83, "optB88-vdW": 2.11, "RPBE": 3.14, "signs": "agree"}, "entrance": "PET-MAD pressed the molecule through the layer onto the slab and lifted it off in several ways, and DFT relaxed only the highest point of the lowest one or two, with the height of its centre held and springs that keep its bonds from stretching far, which can raise it. A point whose layer then moved by over 0.8 Å is passed over, so the easiest way in may be lower. It lay 3.9 Å from the slab, and at 3.15 eV against the free molecule in rev-vdW-DF2. It was still 1.1 Å above the layer there, so that energy probably comes from bending the molecule or rearranging the layer, which weren't told apart. It may be a real cost of getting ready to bind, or may be the search's.", "rates": {"about": "By transition-state theory, at kT/h over the highest in free energy of the top and the two sides, with no tunnelling, diffusion or count of equivalent paths. Where two fragments meet, a constant is per site, and is to be multiplied by both coverages. The adsorbate's atoms vibrate harmonically on a rigid slab, with imaginary modes and those under 50 cm⁻¹ raised to that, which understates the entropy of what is loosely bound. They leave out the layer's own vibrations and the entropy of its arrangements. The products apart have no energy here, so no rise to them is counted.", "°C": [200, 300, 400], "forward": {"rev-vdW-DF2_zero_point_change_to_the_top_eV": -0.02, "rev-vdW-DF2_prefactor_over_the_top_at_300_°C_per_s": "7.5e+12", "log10_rate_constant_per_s": {"rev-vdW-DF2": [3.9, 5.5, 6.7], "r²SCAN+rVV10": [4.2, 5.7, 6.8], "optB88-vdW": [5.0, 6.4, 7.4], "RPBE": [5.9, 7.2, 8.0], "range": [2.0, 1.7, 1.3], "range_without_RPBE": [1.1, 0.9, 0.7]}}, "from_the_gas": {"about": "Of an ideal gas that is trapped at every collision, and then either leaves or takes this step, on 15 sites a nm². It assumes a free way to where the path begins, which may be a ready hole in the layer, so the real chance may be orders of magnitude lower.", "collisions_per_site_and_s_at_10_Pa": [4800.0, 4300.0, 4000.0], "log10_chance_per_collision_if_the_way_in_is_free": {"rev-vdW-DF2": [-8.7, -8.2, -7.8], "r²SCAN+rVV10": [-3.3, -3.8, -4.0], "optB88-vdW": [-8.6, -8.1, -7.7], "RPBE": [-37.2, -31.8, -27.9], "range": [33.9, 28.0, 23.9], "range_without_RPBE": [5.4, 4.4, 3.8]}}}, "in_rev-vdW-DF2": {"apart": {"WO2Cl2*": "W to 5 Si and 2 W; Cl to 1 Si; O to 1 Si and 1 W; O to 2 Si"}, "along_the_path": {"before": {"eV_against_the_top_on_the_structures_mesh": -0.65, "parting_W1–O5_Å": 2.14, "bonded": "W to 5 Si and 2 W; Cl to 1 Si; O to 1 Si and 1 W; O to 2 Si"}, "top": {"eV_against_the_top_on_the_structures_mesh": 0.0, "parting_W1–O5_Å": 2.67, "bonded": "W to 5 Si and 2 W; Cl to 1 Si; O to 1 Si and 1 W; O to 2 Si"}, "after": {"eV_against_the_top_on_the_structures_mesh": -0.47, "parting_W1–O5_Å": 3.22, "bonded": "W to 5 Si and 2 W; Cl to 1 Si; O to 1 Si and 1 W; O to 2 Si and 1 W"}}, "at_the_top": {"bonds_to_the_slab_Å": {"W1–Si(s)": [2.48, 2.52, 2.61, 2.69, 3.13], "W1–W(s)": [2.76, 3.25], "Cl2–Si(s)": [2.14], "O4–Si(s)": [1.68], "O4–W(s)": [2.1], "O5–Si(s)": [1.71, 1.71]}, "own_bonds_Å": {"W1–Cl2": 2.75, "W1–Cl3": 2.34, "W1–O4": 2.2}, "bader_charge_e": -3.15, "bader_charges_e": {"W1": 0.94, "Cl2": -0.64, "Cl3": -0.51, "O4": -1.38, "O5": -1.55}, "work_function_eV": {"the_layer_alone": 5.82, "with_it": 5.63}, "wavenumbers_cm-1": "204i 86 101 118 132 134 146 177 312 328 349 398 476 641 694", "to_the_nearest_spectators_Å": ["O5–Cl(l) 2.94", "O5–Cl(l) 3.09", "Cl3–Cl(l) 3.20"], "structure_Å": "W1 0.00 0.00 -0.50; Cl2 -2.27 0.38 1.01; Cl3 0.83 0.11 1.69; O4 1.41 -1.69 -0.59; O5 -1.06 -2.43 -0.24; Si(s) 0.06 -0.41 -2.98; W(s) 2.46 -1.11 -2.31; W(s) -0.73 1.97 -2.29; Si(s) 1.78 1.28 -1.66; Si(s) -1.66 -1.66 -1.64; Si(s) 0.52 -3.08 -0.34; Si(s) -2.54 0.63 -1.10; Cl(l) 0.92 -3.60 1.60; Cl(l) -1.40 -5.50 -0.08; Cl(l) 3.92 0.72 1.07"}}, "notes": ["In RPBE the reactant lies above the free molecule at this structure, so barriers and rates from that state mean little there."], "doubts": ["Some of these results are doubtful; see the notes after them."], "notes_on_the_results": {"doubts": ["WO2Cl2*, with the layer, moves an atom of the slab by about 1.8 Å, so it doesn't simply lie on the face as that was cut.", "In rev-vdW-DF2 1 of 5 starts of WO2Cl2* didn't stay as they were. The lowest of those moved an atom of the surface by 2.9 Å, 0.06 eV above the given state.", "On PET-MAD 13 of 112 starts of WO2Cl2* on the clean face broke up, so it may split as it lands. Its state is only the lowest that stayed whole.", "The top, with the layer, moves an atom of the slab by about 1.77 Å, so it doesn't simply lie on the face as that was cut."]}, "run_times": ["a search for a fragment's layers with the learned potential PET-MAD (102 atoms): 2,910 s on 16 vCPUs (AMD EPYC).", "anneals by molecular dynamics, and relaxations with a learned potential, and not DFT (94 atoms): 142 s on one shared H100.", "relaxations with a learned potential, and not DFT (94 atoms): 2 s on one shared H100.", "rev-vdW-DF2 relaxation of a slab in our DFT code, 5 runs (94 atoms): 66 to 304 s each on 16 vCPUs (AMD EPYC, Intel Xeon).", "rev-vdW-DF2 single point on a slab in our DFT code, with a search for lower electronic states, 3 runs (94 to 99 atoms): 21 to 299 s each on 16 vCPUs (AMD EPYC).", "a search for a fragment's poses with the learned potential PET-MAD (89 atoms): 1,208 s on 16 vCPUs (AMD EPYC).", "a search for a step's saddles with the learned potential PET-MAD, 2 runs (89 to 99 atoms): 738 to 2,357 s each on 16 vCPUs (AMD EPYC, Intel Xeon).", "a search for a fragment's poses among spectators with the learned potential PET-MAD (99 atoms): 2,225 s on 16 vCPUs (Intel Xeon).", "rev-vdW-DF2 search for a saddle and its ends in our DFT code, with the learned potential PET-MAD choosing the steps (99 atoms): 1,131 s on 16 vCPUs (AMD EPYC).", "r²SCAN+rVV10 single point on a slab in our DFT code, with a search for lower electronic states, 2 runs (94 to 99 atoms): 119 to 152 s each on 16 vCPUs (AMD EPYC).", "optB88-vdW single point on a slab in our DFT code, with a search for lower electronic states, 2 runs (94 to 99 atoms): 48 to 89 s each on 16 vCPUs (AMD EPYC, Intel Xeon).", "RPBE single point on a slab in our DFT code, with a search for lower electronic states, 2 runs (94 to 99 atoms): 31 to 53 s each on 16 vCPUs (AMD EPYC).", "rev-vdW-DF2 force constants of an adsorbate by finite differences in our DFT code (99 atoms): 444 s on 16 vCPUs (AMD EPYC)."]}